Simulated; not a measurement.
{"formula": "GdRuGa3", "space_group": "Pm-3m", "property": "orbital make-up of the electronic states", "method": {"name": "r²SCAN, with Löwdin's projections of the states", "program": "our DFT code", "known_error": "In our tests on 61 crystals, our DFT code and VASP agreed within 0.05 eV on a centre and 1 point on a share nine times in ten, but another choice of orbitals often changes a share by 10 to 60% of itself, and typically moves a centre by 0.1 eV, or by 0.3 for an early metal's d and 0.7 for a metal's p."}, "notes": ["Our DFT code projects the states on free atoms' orbitals, made orthogonal by Löwdin's method, and our own script averages over energy, so counts and shares are approximate.", "A shell's centre is the mean energy of the middle 80% of its filled states, over all its element's atoms, and its marks are the means around their 10% and 90% points. Its count includes its share of the bonds, so a formally empty shell has one too.", "r²SCAN puts Gd's filled 4f states about 3 eV too high, and its empty ones too low.", "Energies are from the Fermi level, and states are counted down to −12 eV, or −17 for Gd 5d, Ga 4s and Ga 4p. A shell may have gaps between its marks, so its centre is a mean and needn't be a level. Weight in a distant band can pull a mark far out, and the centre too.", "Densities of states are of both spins, and are converged to about 5%, except beside narrow peaks and in dips. Those at the Fermi level are averaged over about 0.1 eV, so beside a steep edge they take in its tail.", "The rest of the states lies in shells that aren't named, such as most elements' outer s, or in no orbital, as between the atoms. Most metals' empty p shells aren't projected on, so their neighbours' counts and shares take in part of that weight.", "The d shell of Gd is wide enough to take in part of the neighbours' states, so its weight in the filled states and at the Fermi level can be too high.", "These states are calculated without spin–orbit coupling, which would split Gd 4f.", "The remaining notes are on the crystal's structure and ground state.", "A non-collinear magnetic order, of which none was calculated, may be lower.", "r²SCAN can choose the wrong magnetic order in a metal."], "caution": "The crystal's structure or ground state is in some doubt; see the notes after the results.", "structure": {"cell": {"a": 6.415}, "sites": [["Gd", "3c", 0, 0.5, 0.5], ["Ru", "3d", 0.5, 0, 0], ["Ga", "1b", 0.5, 0.5, 0.5], ["Ga", "8g", 0.2076, 0.2076, 0.2076]], "relaxed_in": "r²SCAN", "starting_structure": "a calculated one from the Materials Project"}, "values": {"filled_shells": {"Gd 5d": {"electrons_per_atom": 2.4, "centre_eV": -2.67, "lower_mark_eV": -6.8, "upper_mark_eV": -0.5}, "Gd 4f": {"electrons_per_atom": 7.1, "centre_eV": -4.89, "lower_mark_eV": -4.9, "upper_mark_eV": -4.8}, "Ru 4d": {"electrons_per_atom": 7.4, "centre_eV": -2.03, "lower_mark_eV": -4.3, "upper_mark_eV": -0.7}, "Ga 4s": {"electrons_per_atom": 1.0, "centre_eV": -6.53, "lower_mark_eV": -9.2, "upper_mark_eV": -2.7}, "Ga 4p": {"electrons_per_atom": 2.0, "centre_eV": -3.13, "lower_mark_eV": -7.5, "upper_mark_eV": -0.7}}, "states_at_the_fermi_level_per_eV_per_atom": 0.36, "mean_states_per_eV_per_atom_in_ranges_from_the_fermi_level": {"−1.5 to 0 eV": 0.7, "−0.3 to 0 eV": 0.53, "0 to 0.3 eV": 0.29, "0 to 1.5 eV": 0.39}, "shares_at_the_fermi_level_percent": {"Ru 4d": 38, "Ga 4p": 31, "Gd 5d": 20, "Ga 4s": 7, "Gd 4f": 2, "the rest": 3}, "states_at_the_fermi_level_per_eV_per_atom_of_its_element": {"Gd 5d": 0.35, "Gd 4f": 0.035, "Ru 4d": 0.68, "Ga 4s": 0.039, "Ga 4p": 0.18}}, "ground_state": {"method": "r²SCAN", "program": "our DFT code", "energy_above_hull_meV_per_atom": 17, "magnetic_order": "ferrimagnetic", "kind_of_order_is_decided_in_this_method": false}, "notes_on_the_results": {"notes": ["Within 1.5 eV of the Fermi level the density of states, per eV and atom and averaged over about 0.1 eV, is highest (1.13) at −1.10 eV. Within 1.5 eV of the Fermi level it is lowest (0.25) at +0.85 eV.", "The remaining notes are on the crystal's structure and ground state.", "The magnetic order is undecided, since the lowest states are too close to rank with confidence."]}, "run_times": {"this_property": ["Our DFT code, r²SCAN single point with density of states (15 atoms, 6×6×6 k-mesh, 10×10×10 k-mesh for the density of states, spin-polarised): 1.7 min on 16 vCPUs (AMD EPYC)."]}}